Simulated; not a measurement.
{"formula": "SrGe2F6", "space_group": "C2/m", "property": "infrared spectrum", "method": {"name": "r²SCAN+rVV10, from the harmonic vibrations at Γ and the Born charges, with the response to a field in r²SCAN", "program": "dft", "known_error": "In our tests of r²SCAN on 200 measured infrared and Raman lines of 41 crystals, half of the frequencies were within 1.6% and nine in ten within 7%, soft ones worst, but no intensity was compared with a measurement."}, "notes": ["By symmetry, the optical modes are 7Ag + 5Bg, seen in Raman spectra alone; and 5Au + 7Bu, seen in infrared spectra alone.", "Only a few kinds of bond are examined in naming a mode's motion, so it may also stretch others.", "The lines are at their harmonic, transverse frequencies. Stability away from Γ wasn't calculated. Intensities are areas, averaged over directions and for a mole of the formula as it's written. A relative one has the largest as 100, and is null where symmetry forbids the line. Brackets give the direction of the field that is absorbed. Only the main shares of the kinetic energy are given.", "The remaining notes are on the crystal's structure and ground state.", "The gap of a halide in r²SCAN+rVV10 is typically 25 to 35% too narrow, by our tests."], "caution": "Some of these results are doubtful; see the notes after them.", "structure": {"cell": {"a": 9.861, "b": 6.725, "c": 4.412, "beta": 79.77}, "sites": [["Sr", "2a", 0, 0, 0], ["Ge", "4i", 0.3339, 0, 0.4411], ["F", "4i", 0.1417, 0, 0.4185], ["F", "8j", 0.1388, 0.3026, 0.8517]], "relaxed_in": "r²SCAN+rVV10", "starting_structure": "a calculated one from the Alexandria database"}, "values": {"infrared_active_lines": 12, "strongest_line_cm-1": 372, "its_intensity_km_per_mol": 719, "total_intensity_km_per_mol": 2496, "highest_polar_longitudinal_frequency_cm-1": 591, "lines": [{"frequency_cm-1": 27, "symmetry": "Bg", "relative_intensity": null, "raman_active": true, "kinetic_energy": "F 98%", "motion": "turns GeF₃ groups"}, {"frequency_cm-1": 71, "symmetry": "Au (∥ b)", "relative_intensity": 2, "raman_active": false, "kinetic_energy": "F 70%, Ge 24%", "motion": "turns GeF₃ groups"}, {"frequency_cm-1": 77, "symmetry": "Ag", "relative_intensity": null, "raman_active": true, "kinetic_energy": "Ge 64%, F 36%", "motion": "shifts GeF₃ groups"}, {"frequency_cm-1": 87, "symmetry": "Bu (⊥ b)", "relative_intensity": 3, "raman_active": false, "kinetic_energy": "Sr 41%, F 38%, Ge 21%"}, {"frequency_cm-1": 110, "symmetry": "Bg", "relative_intensity": null, "raman_active": true, "kinetic_energy": "Ge 70%, F 30%", "motion": "shifts GeF₃ groups"}, {"frequency_cm-1": 127, "symmetry": "Ag", "relative_intensity": null, "raman_active": true, "kinetic_energy": "Ge 73%, F 27%", "motion": "shifts GeF₃ groups"}, {"frequency_cm-1": 134, "symmetry": "Bu (⊥ b)", "relative_intensity": 30, "raman_active": false, "kinetic_energy": "Sr 57%, F 42%"}, {"frequency_cm-1": 164, "symmetry": "Bu (⊥ b)", "relative_intensity": 6, "raman_active": false, "kinetic_energy": "Sr 46%, Ge 30%, F 24%"}, {"frequency_cm-1": 165, "symmetry": "Au (∥ b)", "relative_intensity": 17, "raman_active": false, "kinetic_energy": "F 84%, Sr 16%", "motion": "turns GeF₃ groups"}, {"frequency_cm-1": 178, "symmetry": "Ag", "relative_intensity": null, "raman_active": true, "kinetic_energy": "F 91%", "motion": "turns GeF₃ groups"}, {"frequency_cm-1": 179, "symmetry": "Au (∥ b)", "relative_intensity": 15, "raman_active": false, "kinetic_energy": "F 48%, Sr 47%"}, {"frequency_cm-1": 186, "symmetry": "Bg", "relative_intensity": null, "raman_active": true, "kinetic_energy": "F 100%", "motion": "turns GeF₃ groups"}, {"frequency_cm-1": 237, "symmetry": "Ag", "relative_intensity": null, "raman_active": true, "kinetic_energy": "F 92%", "motion": "bends GeF₃ groups"}, {"frequency_cm-1": 239, "symmetry": "Bg", "relative_intensity": null, "raman_active": true, "kinetic_energy": "F 93%", "motion": "bends GeF₃ groups"}, {"frequency_cm-1": 246, "symmetry": "Bu (⊥ b)", "relative_intensity": 0, "raman_active": false, "kinetic_energy": "F 97%", "motion": "bends GeF₃ groups"}, {"frequency_cm-1": 254, "symmetry": "Au (∥ b)", "relative_intensity": 1, "raman_active": false, "kinetic_energy": "F 84%", "motion": "bends GeF₃ groups"}, {"frequency_cm-1": 291, "symmetry": "Bu (⊥ b)", "relative_intensity": 17, "raman_active": false, "kinetic_energy": "F 75%, Ge 24%", "motion": "bends GeF₃ groups"}, {"frequency_cm-1": 319, "symmetry": "Ag", "relative_intensity": null, "raman_active": true, "kinetic_energy": "F 86%", "motion": "bends GeF₃ groups"}, {"frequency_cm-1": 372, "symmetry": "Bu (⊥ b)", "relative_intensity": 100, "raman_active": false, "kinetic_energy": "F 76%, Ge 23%", "motion": "stretches Ge–F antisymmetrically"}, {"frequency_cm-1": 425, "symmetry": "Ag", "relative_intensity": null, "raman_active": true, "kinetic_energy": "F 85%", "motion": "stretches Ge–F antisymmetrically"}, {"frequency_cm-1": 478, "symmetry": "Au (∥ b)", "relative_intensity": 89, "raman_active": false, "kinetic_energy": "F 82%, Ge 18%", "motion": "stretches Ge–F antisymmetrically"}, {"frequency_cm-1": 494, "symmetry": "Bg", "relative_intensity": null, "raman_active": true, "kinetic_energy": "F 79%, Ge 21%", "motion": "stretches Ge–F antisymmetrically"}, {"frequency_cm-1": 518, "symmetry": "Bu (⊥ b)", "relative_intensity": 66, "raman_active": false, "kinetic_energy": "F 83%, Ge 17%", "motion": "stretches Ge–F"}, {"frequency_cm-1": 547, "symmetry": "Ag", "relative_intensity": null, "raman_active": true, "kinetic_energy": "F 83%, Ge 17%", "motion": "stretches Ge–F symmetrically"}]}, "ground_state": {"method": "r²SCAN+rVV10", "program": "dft", "energy_above_hull_meV_per_atom": 96, "magnetic_order": "none"}, "notes_on_the_results": {"notes": ["The second strongest line, at 478 cm⁻¹, is 89% as strong as the strongest, so a small error could make them change places.", "The Born charges, as means over directions and each element's atoms, are 2.73 for Sr, 2.26 for Ge and −1.21 for F. A line's dipole needn't follow from the mean Born charges, since their principal values run from −2.44 to −0.60 for F.", "The lowest vibration at Γ, at 27 cm⁻¹, is too near zero to tell whether the crystal would distort.", "The remaining notes are on the crystal's structure and ground state.", "The crystal's relaxation moved far from the starting structure.", "The crystal's strongest bonds, judged by their lengths, formed layers before its relaxation, and now form a three-dimensional network."]}, "run_times": {"this_property": ["r²SCAN+rVV10 finite-difference Γ-point phonons with their ground state (9 atoms, 64 k-points): 32 s on 16 vCPUs (AMD EPYC).", "r²SCAN DFPT permittivity and Born charges with their ground state (9 atoms, 64 k-points, further k-points of its own for the field's response): 10 s on 16 vCPUs (AMD EPYC).", "Together these used 11 vCPU-minutes."]}}